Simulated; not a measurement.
{"formula": "Y2AlGe6", "space_group": "C2/m", "property": "electric field gradients and quadrupole couplings", "method": {"name": "r²SCAN", "program": "dft", "known_error": "In our tests on 74 crystals, 83 quadrupole couplings of various elements lay typically 10% from the measured ones, and within 25% four times in five, though small ones can be far off."}, "notes": ["The gradients are for atoms at rest. Vzz is the tensor's principal value of largest size. A coupling is the size of eQVzz/h, for the isotope's tabulated quadrupole moment Q (Stone, IAEA, INDC(NDS)-0833, 2021). A site's number counts its element's sites in the structure's order."], "caution": "Some of these results are doubtful; see the notes after them.", "values": {"sites": {"Y": {"Vzz_1e21_V_per_m2": 2.11, "asymmetry": 0.74}, "Al": {"Vzz_1e21_V_per_m2": -0.79, "asymmetry": 0.95, "Vzz_axis": "at 88° to its shortest bond (to Ge)", "isotope": "27Al", "quadrupole_coupling_size_MHz": 2.81, "highest_NQR_line_MHz": 0.749}, "Ge1": {"Vzz_1e21_V_per_m2": -3.58, "asymmetry": 0.62, "isotope": "73Ge", "quadrupole_coupling_size_MHz": 17.0, "highest_NQR_line_MHz": 2.74}, "Ge2": {"Vzz_1e21_V_per_m2": 10.0, "asymmetry": 0.56, "isotope": "73Ge", "quadrupole_coupling_size_MHz": 47.4, "highest_NQR_line_MHz": 7.69}, "Ge3": {"Vzz_1e21_V_per_m2": -10.8, "asymmetry": 0.7, "isotope": "73Ge", "quadrupole_coupling_size_MHz": 51.0, "highest_NQR_line_MHz": 8.16}, "Ge4": {"Vzz_1e21_V_per_m2": -4.16, "asymmetry": 0.54, "isotope": "73Ge", "quadrupole_coupling_size_MHz": 19.7, "highest_NQR_line_MHz": 3.2}, "Ge5": {"Vzz_1e21_V_per_m2": -4.68, "asymmetry": 0.27, "isotope": "73Ge", "quadrupole_coupling_size_MHz": 22.2, "highest_NQR_line_MHz": 3.68}}}, "structure": {"cell": {"a": 8.318, "b": 8.54, "c": 10.489, "beta": 102.16}, "sites": [["Y", "8j", 0.0907, 0.2472, 0.3382], ["Al", "4i", 0.1967, 0, 0.8004], ["Ge", "4i", 0.0711, 0, 0.1172], ["Ge", "4i", 0.1468, 0, 0.5582], ["Ge", "4i", 0.3666, 0, 0.4128], ["Ge", "4i", 0.4927, 0, 0.1178], ["Ge", "8j", 0.2172, 0.2868, 0.8828]], "relaxed_in": "r²SCAN", "starting_structure": "a guess, made by putting other elements into another crystal's structure, and relaxing or resizing it with learned potentials"}, "ground_state": {"method": "r²SCAN", "program": "dft", "energy_above_hull_meV_per_atom": 50, "magnetic_order": "none"}, "notes_on_the_results": {"notes": ["By Löwdin's projections, Al's p orbital along the axis of Vzz holds 0.73 electrons, and the two across it 0.67 each on average. These counts move charge from anions to cations, so they compare only between sites with like neighbours, and to about 0.03 electron. In our tests an imbalance of under 0.2 electron followed the gradient poorly.", "At Y, Ge1, Ge2, Ge3, Ge4 and Ge5, a coarser mesh of k-points may change the gradient by up to a quarter, or by 0.04 × 10²¹ V/m² where it is small.", "Where the asymmetry is near 1, Vzz's sign and axis say little."]}, "run_times": {"this_property": ["r²SCAN single point with electric field gradients, 2 runs (18 atoms): 25 s (240 k-points) and 63 s (605 k-points) on 16 vCPUs (Intel Xeon).", "r²SCAN single point (18 atoms, 240 k-points): 50 s on 16 vCPUs (Intel Xeon).", "Together these used 37 vCPU-minutes."]}}